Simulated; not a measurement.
{"material": "amorphous Sb₅₉S₂₉Te₁₂", "nominal_atomic_percent": {"S": 29.0, "Sb": 59.0, "Te": 12.0}, "how_its_cells_were_made": "A learned potential (a NEP) cooled 6 melts of about 100 atoms (starting temperature 1200 K) at 0.7 to 2.1 K/ps, under 0.3 GPa, and another, PET-MAD, annealed them. VASP, in r²SCAN+rVV10 without spin, then relaxed each glass's atoms and volume at 0 K. The melts were cooled under a load, which was chosen to bring six trial glasses near their measured densities. So fast a quench leaves more disorder than a real glass has, and the composition may really crystallise or unmix.", "cell": "Number 6 of 6. One cell's values scatter about the glass's.", "atoms_in_the_cell": {"S": 29, "Sb": 60, "Te": 12}, "structure": {"method": "A learned potential's quench, last relaxed in r²SCAN+rVV10 by our DFT code.", "cubic_cell_side_angstrom": 14.586, "positions_angstrom": {"S": [[1.57, 7.96, 0.24], [7.08, 3.99, 2.22], [10.4, 8.72, 0.13], [14.45, 1.08, 8.17], [1.79, 11.38, 1.68], [6.98, 3.07, 13.03], [13.2, 10.1, 14.31], [5.13, 10.97, 2.96], [10.91, 6.23, 2.52], [0.3, 13.23, 4.37], [3.94, 6.32, 6.09], [13.06, 14.37, 1.66], [14.51, 9.85, 4.28], [12.98, 6.04, 14.44], [4.91, 0.59, 11.66], [0.93, 7.59, 7.42], [6.84, 9.35, 0.19], [7.46, 2.55, 9.54], [5.59, 12.51, 13.82], [0.26, 2.59, 0.5], [8.37, 11.33, 8.37], [13.81, 4.2, 3.97], [9.58, 14.56, 2.36], [5.39, 0.93, 0.98], [3.59, 5.32, 12.28], [11.61, 11.02, 6.36], [7.0, 6.17, 11.04], [4.26, 8.72, 11.91], [9.29, 5.71, 13.58]], "Sb": [[10.91, 14.42, 13.75], [2.36, 5.59, 1.77], [8.52, 9.18, 11.68], [4.89, 12.43, 6.31], [1.97, 0.99, 6.42], [9.13, 2.94, 11.6], [5.61, 5.94, 8.99], [12.41, 7.58, 5.56], [12.19, 4.7, 5.77], [12.57, 7.94, 1.34], [10.99, 12.62, 4.56], [1.53, 5.64, 6.07], [2.74, 13.65, 1.35], [2.71, 13.14, 8.02], [8.98, 8.97, 8.9], [11.34, 14.53, 9.49], [0.78, 9.9, 13.38], [0.25, 6.48, 3.56], [6.55, 0.28, 13.49], [5.15, 3.36, 0.85], [2.74, 7.46, 10.33], [0.7, 6.09, 13.48], [13.0, 3.32, 12.25], [5.41, 6.74, 12.88], [13.33, 11.89, 2.92], [6.16, 8.67, 8.45], [7.76, 4.52, 7.67], [7.71, 11.62, 0.05], [2.2, 2.07, 13.69], [0.1, 7.94, 11.33], [4.48, 9.78, 0.85], [5.66, 4.87, 4.17], [4.72, 7.21, 2.3], [0.59, 0.94, 2.42], [6.01, 2.75, 6.17], [5.46, 2.95, 11.02], [10.01, 9.2, 5.8], [11.58, 11.59, 9.57], [1.84, 11.29, 4.19], [13.87, 4.69, 8.23], [3.89, 11.64, 10.28], [12.98, 7.45, 8.43], [3.92, 8.43, 4.79], [11.51, 1.49, 2.93], [9.0, 6.89, 1.22], [0.62, 11.14, 7.85], [6.19, 14.35, 8.02], [6.58, 9.02, 5.66], [12.37, 0.42, 5.5], [8.54, 13.93, 6.35], [3.05, 9.65, 8.4], [10.71, 7.4, 12.48], [11.63, 3.5, 9.63], [6.79, 12.32, 10.04], [7.37, 11.92, 2.93], [13.06, 0.46, 11.78], [7.72, 0.79, 3.92], [0.96, 0.41, 10.18], [9.19, 0.02, 11.42], [10.17, 1.67, 6.9]], "Te": [[1.37, 3.09, 11.11], [4.04, 14.42, 4.53], [9.24, 3.1, 4.56], [3.28, 3.17, 3.09], [10.78, 2.61, 14.16], [14.34, 11.78, 10.49], [10.43, 6.05, 9.56], [3.61, 2.95, 7.72], [1.6, 13.9, 13.35], [7.88, 6.52, 5.25], [10.45, 11.24, 12.1], [9.38, 9.88, 3.06]]}}, "density": {"method": "The volume that VASP's r²SCAN+rVV10 gave after the learned potential's quench.", "known_error": "It was about 4% under the measured density in 32 chalcogenide glasses and films.", "g_per_cm3": 5.23}, "thermal_conductivity": {"method": "Calculated by the harmonic theory of Allen and Feldman, in r²SCAN+rVV10 without spin, by our plane-wave PAW DFT code. That relaxed the cell's atoms again at its volume, to 0.003 eV/Å, and found its force constants by perturbation theory, at 300 eV and Γ. They were interpolated to 4×4×4 wavevectors. The long-ranged forces of the Born charges are left out in this cell, where the filled and empty levels at that k-point, which may be a defect's, lie within 0.5 eV, and the levels there are smeared by 0.05 eV. A mode's diffusivity sums its couplings to the others by the heat flux, and we gave that sum's delta function a Gaussian's standard deviation of 0.37 meV, which is four spacings of the lower half of the modes. The modes have Bose–Einstein statistics, and the structure is frozen at every temperature. Anharmonicity, the long free paths of sound waves, any electrons' heat and a film's interfaces are left out.", "known_error": "It usually reads low, and it failed its check on changes. For about 35 chalcogenide glasses and films at room temperature, it gave a median of about 0.75 of the measured value, and 0.6 to 1.15 for eight in ten. Most bulk selenides read about 0.7, as did Ge₂Sb₂Te₅, the best-measured film, while one laboratory's films and two Te-rich glasses mostly read high. It followed the changes among bulk Ge–Ga–Se glasses, but among like tellurides it did worse than assuming none. Other temperatures are unchecked, and many such glasses soften or crystallise below 600 K.", "at_300_k_w_per_m_k": 0.143, "along_x_y_and_z_at_300_k_w_per_m_k": [0.146, 0.132, 0.149], "by_temperature_w_per_m_k": {"100 K": 0.131, "150 K": 0.138, "200 K": 0.141, "250 K": 0.142, "300 K": 0.143, "400 K": 0.143, "500 K": 0.144, "600 K": 0.144}}, "notes_on_the_results": {"remarks": ["1 of the 6 melts showed Bragg peaks at first, and ended amorphous only when cooled again, faster."]}, "run_times": ["r²SCAN+rVV10 relaxation, perturbation theory and Allen–Feldman sums in our DFT code (101 atoms): 868 s on 16 vCPUs (AMD EPYC)."]}